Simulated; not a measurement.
{"formula": "KReO4", "space_group": "I4_1/a", "property": "effective masses", "method": {"name": "r²SCAN without spin–orbit coupling or phonons, as the bare bands' conductivity masses, averaged over each edge's carriers at 300 K", "program": "The DFT code and BoltzTraP2 26.3.1"}, "notes": ["A carrier's mass is the harmonic mean over directions.", "The distance to the next band is the least at one k-point, among the states within 0.1 eV of the edge.", "Spin–orbit coupling on its heavy atoms can change the masses markedly.", "The remaining notes are on the crystal's structure and ground state.", "The gap in r²SCAN is typically 20 to 30% too narrow, by our tests."], "caution": "Some of these results are doubtful; see the notes after them.", "values": {"electron_mass_mₑ": 3.5, "electron_masses_by_direction_mₑ": {"in the ab plane": 2.9, "along c": 6.0}, "electron_density_of_states_mass_mₑ": 3.3, "effective_density_of_conduction_states_at_300_K_per_cm3": 1.5e+20, "conduction_bottom_at": "Γ", "distance_to_the_next_conduction_band_eV": 0.07, "hole_mass_mₑ": 7.9, "hole_masses_by_direction_mₑ": {"in the ab plane": 7.1, "along c": 10}, "hole_density_of_states_mass_mₑ": 15, "effective_density_of_valence_states_at_300_K_per_cm3": 1.4e+21, "valence_top_at": "Γ", "distance_to_the_next_valence_band_eV": 0.0}, "structure": {"origin_choice": 2, "cell": {"a": 5.699, "c": 12.495}, "sites": [["K", "4a", 0, 0.25, 0.125], ["Re", "4b", 0, 0.25, 0.625], ["O", "16f", 0.1244, 0.0336, 0.7039]], "relaxed_in": "r²SCAN", "starting_structure": "a measured one from the Crystallography Open Database"}, "ground_state": {"method": "r²SCAN", "program": "dft", "energy_above_hull_meV_per_atom": 0, "magnetic_order": "none"}, "notes_on_the_results": {"notes": ["Two bands meet at the valence top.", "The remaining notes are on the crystal's structure and ground state.", "An estimate puts this formula's other structure higher. It rests on a stored DFT result in the DFT code's r²SCAN+rVV10, shifted by a fit to the scale of the DFT code's r²SCAN. Only the shift depends on a structure that a learned potential relaxed."], "on_the_method": {"known_error": "We have no test on bands as narrow as its electrons' and holes', whose masses depend strongly on the functional, and whose real carriers often hop as small polarons."}}, "run_times": {"this_property": ["r²SCAN single point with band energies (12 atoms, 4×4×4 k-mesh, bands at 44 k-points): 17 s on 4 vCPUs (AMD EPYC).", "r²SCAN single point with band energies, 4 runs (12 atoms, 4×4×4 k-mesh): from 9 s (bands at 320 k-points) to 12 s (bands at 266 k-points) on 16 vCPUs (AMD EPYC), summing to 42 s.", "BoltzTraP2, band interpolation and Boltzmann transport (12 atoms, 10 bands, 555 irreducible k-points): 8 s on 4 vCPUs (Intel Xeon).", "Together these used 13 vCPU-minutes."]}}